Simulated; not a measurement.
{"formula": "La6Co13Sn", "space_group": "I4/mcm", "property": "surface energy and work function", "of": {"face": "(1 0 1)", "terminations": ["Co, with La at 0.16 Å beneath it as cut", "La, with Co at 0.29 Å and Co at 0.38 Å beneath it as cut"]}, "method": {"name": "r²SCAN on a slab", "program": "dft", "known_error": "In our r²SCAN tests on four faces of Fe and Ni, work functions were 0.25 to 1.0 eV too low, and Fe's mean surface energy matched measurement; other magnets' are untested."}, "notes": ["The slab was started in the crystal's magnetic order, and no other was tried at the face.", "The surface stress is rough: in our test on one face of a metal, it went from 0.8 to 1.9 N/m with the mesh and the thickness.", "The moments are sizes, for each element's outermost atoms, however deep those lie. Each is within a sphere whose radius is about 0.4 of its atom's shortest bond, so a change in that bond at the face changes the value by that alone.", "The cut breaks 19.8 Co–Co (2.36 to 2.64 Å), 13.9 La–Co (3.04 to 3.50 Å), 5.9 La–La (3.53 to 3.84 Å) and 5.0 La–Sn (3.40 to 3.55 Å) bonds per nm², for the two new faces together.", "The slab's two sides differ, so its energy and stress are their means, and any pair of numbers is in the order of the terminations.", "The slab is bare and stoichiometric. A learned potential (PET-OMat) chose its cut and starting positions, from which r²SCAN relaxed it, with its middle held. A reconstruction may have been missed, and no other thickness was tried.", "The values leave out spin–orbit coupling.", "The remaining notes are on the crystal's structure and ground state.", "r²SCAN puts the magnetic metals Cr, Fe and Co too low in energy beside many of their compounds, so one that has been made can seem unstable, most of all where that element is among its competing phases.", "r²SCAN can give a metal moments that are too large, or that the real one lacks, and can choose the wrong order."], "caution": "Some of these results are doubtful; see the notes after them.", "values": {"mean_surface_energy_J_per_m2": 1.44, "work_function_eV": [3.0, 3.13], "mean_tensile_surface_stress_averaged_over_directions_N_per_m": 1.0, "outer_atoms_move_out_from_slab_middle_A": [{"Co": -0.28}, {"La": 0.06}], "moment_within_spheres_of_topmost_atoms_μB": [{"Co": 1.73}, {"Co": 2.0}], "their_moment_within_spheres_in_the_crystal_μB": [{"Co": 1.88}, {"Co": 1.9}]}, "structure": {"cell": {"a": 7.942, "c": 24.147}, "sites": [["La", "8f", 0, 0, 0.1031], ["La", "16l", 0.1572, 0.6572, 0.1831], ["Co", "4d", 0, 0.5, 0], ["Co", "16k", 0.0641, 0.2094, 0], ["Co", "16l", 0.1122, 0.6122, 0.4143], ["Co", "16l", 0.1792, 0.6792, 0.0546], ["Sn", "4a", 0, 0, 0.25]], "relaxed_in": "r²SCAN", "starting_structure": "a calculated one from the Materials Project", "slab": {"atoms": 80, "thickness_A": 15.1, "surface_cell": {"a": 7.94, "b": 13.32, "gamma": 107.4}}}, "ground_state": {"method": "r²SCAN", "program": "dft", "energy_above_hull_meV_per_atom": 11, "magnetic_order": "ferromagnetic"}, "notes_on_the_results": {"notes": ["Relaxing forms new La–Co bonds of 2.16 Å in place of severed ones.", "It moves La atoms by up to 1.6 Å, so the values are of a face that has rearranged, and may no longer end as it was cut.", "Another cut of this face gives 1.43 J/m², as the mean of its two sides."]}, "run_times": {"this_property": ["The learned potential PET-OMat, first guess at the structure, which DFT may not use (40 atoms): 9 s on 4 vCPUs (AMD EPYC).", "The learned potential PET-OMat, screening and relaxations of candidate slabs, 3 runs (at most 96 atoms): from 1.8 min (1 face) to 3.7 min (4 faces) on 16 vCPUs (AMD EPYC), summing to 7.8 min.", "r²SCAN relaxation in a fixed cell, 2 runs (40 atoms, 25 k-points, spin-polarised, cell with vacuum, 5 steps): 2.0 to 2.2 min each on 16 vCPUs (AMD EPYC).", "r²SCAN relaxation in a fixed cell, 4 runs (80 atoms, 15 k-points, spin-polarised, cell with vacuum): from 18 min (11 steps) to 42 min (15 steps) on 32 vCPUs, summing to 2.1 h.", "r²SCAN single point, 5 runs (40 atoms, spin-polarised): from 1.8 min (49 k-points, cell with vacuum) to 8.4 min (315 k-points) on 16 vCPUs, summing to 26 min.", "r²SCAN single point, 4 runs (80 atoms, spin-polarised, cell with vacuum): from 12 min (35 k-points) to 21 min (28 k-points) on 32 vCPUs (AMD EPYC), summing to 59 min.", "Together these used 108 vCPU-hours.", "These runs were for 6 cuts of its faces together."]}}